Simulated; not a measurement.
{"formula": "SrRhF6", "space_group": "P-1", "property": "band gap", "method": {"name": "HSE06, without phonons or spin–orbit coupling", "program": "dft", "known_error": "In our one test on a magnet of a 4d or 5d metal HSE06's gap was about 2 eV wider than the measured one, and in 44 magnetic insulators of 3d metals it missed by 0.7 eV on average."}, "notes": ["The least direct gap is taken within one spin.", "An atomic sphere holds only a third to three quarters of a 4d or 5d ion's spin.", "Coordinates of k are in the reciprocal axes of the conventional cell.", "The remaining notes are on the crystal's structure and ground state.", "r²SCAN can choose the wrong magnetic order, or give one to a crystal that really has none."], "caution": "The crystal's structure or ground state is in some doubt; see the notes after the results.", "structure": {"cell": {"a": 4.606, "b": 4.765, "c": 4.798, "alpha": 97.97, "beta": 97.88, "gamma": 98.38}, "sites": [["Sr", "1a", 0, 0, 0], ["Rh", "1h", 0.5, 0.5, 0.5], ["F", "2i", 0.1606, 0.5636, 0.2594], ["F", "2i", 0.2593, 0.1648, 0.5657], ["F", "2i", 0.4377, 0.7481, 0.8381]], "relaxed_in": "r²SCAN", "starting_structure": "a calculated one from the Materials Project"}, "values": {"band_gap_eV": 2.28, "gap_type": "indirect", "valence_top_at": "zone-boundary point k = (0, 0.5, −0.5)", "conduction_bottom_at": "zone-boundary point k = (0.5, −0.5, 0)", "least_direct_gap_eV": 2.32, "least_direct_gap_at": "zone-boundary point k = (0, 0.5, −0.5)", "sizes_of_the_largest_moments_within_atomic_spheres_μB": {"Rh": 0.62}}, "ground_state": {"method": "r²SCAN", "program": "dft", "energy_above_hull_meV_per_atom": 0, "band_gap_eV": 0.49, "magnetic_order": "ferromagnetic", "kind_of_order_is_decided_in_this_method": false}, "notes_on_the_results": {"notes": ["Both edges belong to the minority spin.", "The remaining notes are on the crystal's structure and ground state.", "The crystal's relaxation began in space group R-3m with 8 atoms in the primitive cell, and didn't keep that symmetry.", "The magnetic order is undecided, since an order that lay near or below parallel spins in rougher runs has no final run on this structure.", "The ground state leaves out spin–orbit coupling, which is strong on Rh, and can change or remove the moments, and with them the order and any gap."]}, "run_times": {"this_property": ["HSE06 single point with band energies (8 atoms, 75 k-points, bands at 7 k-points, spin-polarised): 73 s on 16 vCPUs (Intel Xeon).", "PBEsol+U single point (8 atoms, 36 k-points, spin-polarised): 5 s on 4 vCPUs (Intel Xeon).", "PBEsol+U single point (8 atoms, 36 k-points, spin-polarised): 4 s on 16 vCPUs (Intel Xeon).", "PBEsol+U search for the lowest filling of the orbitals (8 atoms, 36 k-points, spin-polarised, light settings): 2.0 min on 4 vCPUs (Intel Xeon).", "HSE06 single point with band energies (8 atoms, 75 k-points, bands at 7 k-points, spin-polarised): 3.5 min on 16 vCPUs (Intel Xeon).", "Together these used 84 vCPU-minutes."]}}